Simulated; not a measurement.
{"subject": "A step of wet etching: the Si–Ge bond of SiH(SiH₃)₂–GeH₃, attacked in water by HF, with 3 further water molecules", "context": "The cluster is a free molecule that stands for one site of SiGe, with no lattice to hold it. The etchant is met in dilute HF. Clusters and etchants are crossed systematically, so this needn't be a workable etch, and one step's rate isn't a film's etch rate.", "cluster_smiles": "[SiH3][SiH:1]([SiH3])[GeH3:2]", "etchant_smiles": "[FH:3]", "numbered_atoms": "1 is the centre, 2 leaves it, and 3 or an atom like it attacks. Protons on N, O, S and halogens are free to move, so the names are of the starting forms.", "total_charge": 0, "method": {"search": "A learned potential (OrbMol-v2), with a correction for the solvent that we fitted to DFT, searched at random for the complexes, intermediates and saddles, with protons passing directly or by way of the other molecules. It kept only paths on which the named etchant breaks the named bond, though a water may bind the centre too, and which leave the cluster's other bonds whole. So an attack by another of the molecules, on another bond or on a capping group may be faster. Most of that search ran on a quicker network that we taught to copy the potential, which then refined the lowest. All structures are closed shells, so no path by way of radicals, or of the solid's own electrons and holes, was searched.", "structures_and_vibrations": "B3LYP-D4 in PySCF, in a C-PCM continuum of water with SMD's radii (but at least 2 Å for metals), then converged the lowest candidates, followed each saddle downhill to both its ends by relaxations in short steps, and gave the vibrations, by differences of its forces. Its basis is def2-SVP on H to F, and def2-TZVP on heavier atoms without the main groups' f functions, with diffuse functions on N, chalcogens and halogens. Every structure, vibration and energy here is from DFT or beyond. ", "energies": "Final energies are single points by PySCF, in the def2-TZVPD basis with density fitting, in SMD's continuum of water at 25 °C, with SMD18's radii for Br and I and at least 2 Å for each metal. Elements past Kr have def2's scalar-relativistic core potentials, and there is no other relativity, no spin–orbit coupling and no counterpoise correction. The second continuum is C-PCM, with 1.2 times the van der Waals radii (1.32 Å for H, and at least 2.4 Å for metals) and no surface tensions. The values in a vacuum are on the same structures. There most ions with two or more negative charges don't bind their last electrons, which only the basis holds in. CCSD(T) is a composite estimate of its basis limit in a vacuum, with ωB97M-V's solvation energy added: Hartree–Fock in quadruple zeta, MP2's correlation extrapolated from triple and quadruple zeta (both by PySCF), and Psi4's DLPNO-CCSD(T) less its local MP2 in triple zeta, with its normal cut-offs, but for a tight one on pairs and looser ones on triples. The bases are jun-cc-pV(n+d)Z for H, B to F and Al to Cl, cc-pwCVnZ for the d block, and aug-cc-pwCVnZ less its highest diffuse shell for the heavier p block, with core potentials from Cu on. The d block's outer cores and the heavier p block's d shells are correlated, and other cores are frozen. On 14 small reactions of ours, the local approximation was 0.014 eV (0.6% of their mean size) from canonical CCSD(T) on average, and at most 0.04 eV (3%), and bound every complex a little too weakly.", "charges_and_bond_orders": "Charges, Wiberg's bond orders (both in intrinsic atomic orbitals) and frontier levels are ωB97M-V's in SMD. Atoms are numbered by their lines in that point's own structure, and angles are in degrees.", "free_energies": "A free energy adds to each method's energy the zero-point and thermal terms of a rigid rotor and harmonic oscillator, with Grimme's free-rotor entropy for soft modes, at 1 mol/L. Each state is the lowest arrangement that was found for it, with no symmetry number or entropy of conformers, so values are for one bond. Changes of conformer and of hydrogen bonds, the moves of protons away from an intermediate's centre or within the reactants' and products' complexes, and a metal's uptake of water are all taken to be fast.", "barriers_and_rates": "The barrier is the largest rise in free energy along the path, from the separate reactants, their complex, or any intermediate that is reached before that rise's top. B3LYP-D4, with estimated thermal terms, judges which minima off the path are so reached. But where such a minimum seemed deep enough to raise the barrier, and its way in lay within about 30 kJ/mol of that top, ωB97M-V at 25 °C settles it for all methods. Every method's barrier is along the path that is lowest by ωB97M-V, which needn't be its own lowest. Rates are Eyring's, with no tunnelling or recrossing. The continuum is that of pure water at 25 °C at every temperature, which is a rough stand-in for a hot or concentrated bath, and its own entropy is counted in the energy. Bringing molecules together costs a gas's entropy here, so a barrier from the separate reactants probably grows too fast with temperature, by roughly 15 kJ/mol in 100 K, and these rates give no reliable activation energy."}, "known_errors": "These calculations missed their check against measurements, in every method. On 31 measured rates of molecules in water, ωB97M-V's barriers are 13 kJ/mol (17%) off on average, which is over a hundredfold in rate. It orders 49 of 53 clearly different pairs of molecules' rates rightly, but its differences are about as far off as the measured ones are large. Against 19 etch rates of Si, Ge and their compounds, each taken as one site's barrier, it's 27 kJ/mol (30%) off, and orders only 16 of 21 clear pairs rightly, so it doesn't predict selectivities. Its 22 activation energies are 30 kJ/mol (51%) too low on average. No molecule tested an oxidation, fluoride's attack on Si, or any bond of Si or Ge but Si–O, and nothing tested HfO₂, ZrO₂, a low-k film or any III–V compound but AlN. For bonds of Ge, ωB97M-V rightly makes SiGe slower than Si in TMAH, but with a barrier 40 kJ/mol (46%) too high. That of Ge in H₂O₂ is 57 (83%) too high, which wrongly makes it slower than Si there, though it really etches far faster. In our own tests, three new searches in place of the one, with an earlier and less thorough way of following them up, moved 102 barriers by 4 kJ/mol (6%) on average, 13 of them by over 10, and by at most 26. Converging and vibrating the structures again in a triple-zeta basis on every atom moved 21 smaller cases' barriers by 1.2 kJ/mol (1.4%) on average, and by at most 4. The forces leave out the grid's response. Adding it, on a finer grid, moved 34 structures' free energies by 0.3 kJ/mol on average (0.4% of a typical barrier), and by at most 3.", "separate_reactants": {"about": "The zero of every level is the cluster alone at 1 mol/L, and the etchant together with its waters at 1 mol/L, each in the continuum.", "cluster": {"centre": "Si2", "centre's_charge": 0.04, "centre's_neighbours": [{"atoms": "Si2–Ge4", "group": "GeH₃, which leaves", "length_ang": 2.394, "bond_order": 0.99, "charge": 0.25}, {"atoms": "Si2–Si1", "group": "SiH₃", "length_ang": 2.345, "bond_order": 1.0, "charge": 0.41, "angle_from_the_leaving_atom": 110}, {"atoms": "Si2–Si3", "group": "SiH₃", "length_ang": 2.345, "bond_order": 1.0, "charge": 0.41, "angle_from_the_leaving_atom": 110}, {"atoms": "Si2–H8", "group": "H", "length_ang": 1.491, "bond_order": 0.96, "charge": -0.1, "angle_from_the_leaving_atom": 109}], "highest_filled_eV": -9.611, "lowest_empty_eV": 1.115}, "etchant_with_its_waters": {"molecules": "HF + 3 H₂O", "highest_filled_eV": -11.694}}, "mechanism": "associative: the centre takes a new group, and the bond breaks afterwards", "lowest_path_found": [{"point": "the reactants' complex", "molecules": "GeSi₃H₁₀ + HF + 3 H₂O", "free_energy_at_25_C_kJ_per_mol": {"ωB97M-V": 31.6, "PBE0-D3(BJ)": 29.8, "r²SCAN-D4": 31.4, "LC-ωPBE-D3(BJ)": 29.6, "ωB97M-V in C-PCM": 44.5}, "energy_without_thermal_terms_by_ωB97M-V_kJ_per_mol": -21.6, "centre": "Si2", "centre's_charge": 0.04, "centre's_neighbours": [{"atoms": "Si2–Ge4", "group": "GeH₃, which leaves", "length_ang": 2.396, "bond_order": 0.99, "charge": 0.24}, {"atoms": "Si2–Si1", "group": "SiH₃", "length_ang": 2.345, "bond_order": 1.0, "charge": 0.42, "angle_from_the_leaving_atom": 109}, {"atoms": "Si2–Si3", "group": "SiH₃", "length_ang": 2.344, "bond_order": 1.0, "charge": 0.41, "angle_from_the_leaving_atom": 109}, {"atoms": "Si2–H12", "group": "H", "length_ang": 1.488, "bond_order": 0.96, "charge": -0.1, "angle_from_the_leaving_atom": 109}]}, {"point": "saddle 1", "what": "Between the two ends of its descents, Si2–F5 forms, H23 moves from F5 to O7 and H24 moves from O7 to O8.", "unstable_mode_per_cm": "424i", "that_mode_mostly_changes": ["O7–H24", "O8–H24"], "free_energy_at_25_C_kJ_per_mol": {"ωB97M-V": 76.4, "PBE0-D3(BJ)": 75.9, "r²SCAN-D4": 72.5, "LC-ωPBE-D3(BJ)": 82.2, "ωB97M-V in C-PCM": 87.5}, "energy_without_thermal_terms_by_ωB97M-V_kJ_per_mol": 33.3, "note": "By ωB97M-V, with the thermal terms, it lies under a neighbouring minimum, and so is no barrier from that side.", "centre": "Si2", "centre's_charge": 0.39, "centre's_neighbours": [{"atoms": "Si2–Ge4", "group": "GeH₃, which leaves", "length_ang": 2.56, "bond_order": 0.74, "charge": -0.01}, {"atoms": "Si2–Si1", "group": "SiH₃", "length_ang": 2.339, "bond_order": 0.98, "charge": 0.36, "angle_from_the_leaving_atom": 90}, {"atoms": "Si2–Si3", "group": "SiH₃", "length_ang": 2.339, "bond_order": 0.98, "charge": 0.36, "angle_from_the_leaving_atom": 89}, {"atoms": "Si2–F5", "group": "F", "length_ang": 1.904, "bond_order": 0.27, "charge": -0.66, "hydrogen_bonds_accepted": 1, "angle_from_the_leaving_atom": 176}, {"atoms": "Si2–H12", "group": "H", "length_ang": 1.487, "bond_order": 0.91, "charge": -0.14, "angle_from_the_leaving_atom": 89}], "other_changing_bonds": [{"atoms": "F5–H23", "length_ang": 1.522, "bond_order": 0.15}, {"atoms": "O7–H24", "length_ang": 1.229, "bond_order": 0.4}, {"atoms": "O8–H24", "length_ang": 1.186, "bond_order": 0.44}]}, {"point": "intermediate 1", "what": "an adduct", "molecules": "GeSi₃H₁₀F⁻ + H₃O⁺ + 2 H₂O", "free_energy_at_25_C_kJ_per_mol": {"ωB97M-V": 79.6, "PBE0-D3(BJ)": 80.5, "r²SCAN-D4": 76.9, "LC-ωPBE-D3(BJ)": 86.5, "ωB97M-V in C-PCM": 92.3}, "energy_without_thermal_terms_by_ωB97M-V_kJ_per_mol": 30.5, "centre": "Si2", "centre's_charge": 0.41, "centre's_neighbours": [{"atoms": "Si2–Ge4", "group": "GeH₃, which leaves", "length_ang": 2.579, "bond_order": 0.71, "charge": -0.03}, {"atoms": "Si2–Si1", "group": "SiH₃", "length_ang": 2.34, "bond_order": 0.97, "charge": 0.35, "angle_from_the_leaving_atom": 89}, {"atoms": "Si2–Si3", "group": "SiH₃", "length_ang": 2.338, "bond_order": 0.97, "charge": 0.35, "angle_from_the_leaving_atom": 89}, {"atoms": "Si2–F5", "group": "F", "length_ang": 1.871, "bond_order": 0.29, "charge": -0.66, "hydrogen_bonds_accepted": 1, "angle_from_the_leaving_atom": 176}, {"atoms": "Si2–H12", "group": "H", "length_ang": 1.488, "bond_order": 0.91, "charge": -0.14, "angle_from_the_leaving_atom": 88}]}, {"point": "held point 1", "what": "No lower saddle was found for this part, in which Si2–Ge4 breaks. In its place this is the structure relaxed with Si2–Ge4 held apart, from which DFT falls to the bonded side when it's let go.", "force_left_on_that_bond_eV_per_ang": 0.03, "free_energy_at_25_C_kJ_per_mol": {"ωB97M-V": 102.8, "PBE0-D3(BJ)": 112.5, "r²SCAN-D4": 104.1, "LC-ωPBE-D3(BJ)": 118.7, "ωB97M-V in C-PCM": 108.0}, "energy_without_thermal_terms_by_ωB97M-V_kJ_per_mol": 68.7, "note": "By ωB97M-V, with the thermal terms, it lies under a neighbouring minimum, and so is no barrier from that side.", "centre": "Si2", "centre's_charge": 0.72, "centre's_neighbours": [{"atoms": "Si2–Ge4", "group": "GeH₃, which leaves", "length_ang": 3.909, "bond_order": 0, "charge": -0.29}, {"atoms": "Si2–Si1", "group": "SiH₃", "length_ang": 2.358, "bond_order": 0.97, "charge": 0.37, "angle_from_the_leaving_atom": 86}, {"atoms": "Si2–Si3", "group": "SiH₃", "length_ang": 2.358, "bond_order": 0.97, "charge": 0.37, "angle_from_the_leaving_atom": 85}, {"atoms": "Si2–F5", "group": "F", "length_ang": 1.656, "bond_order": 0.59, "charge": -0.6, "hydrogen_bonds_accepted": 0, "angle_from_the_leaving_atom": 159}, {"atoms": "Si2–H12", "group": "H", "length_ang": 1.485, "bond_order": 0.92, "charge": -0.14, "angle_from_the_leaving_atom": 54}], "other_imaginary_modes_counted_as_real_per_cm": ["95i"]}, {"point": "intermediate 2", "what": "an intermediate with the bond broken and a new group on the centre", "molecules": "Si₃H₇F + GeH₃⁻ + H₃O⁺ + 2 H₂O", "free_energy_at_25_C_kJ_per_mol": {"ωB97M-V": 106.1, "PBE0-D3(BJ)": 110.2, "r²SCAN-D4": 105.8, "LC-ωPBE-D3(BJ)": 126.0, "ωB97M-V in C-PCM": 123.6}, "energy_without_thermal_terms_by_ωB97M-V_kJ_per_mol": 56.2, "centre": "Si2", "centre's_charge": 0.68, "centre's_neighbours": [{"atoms": "Si2–Ge4", "group": "GeH₃, which leaves", "length_ang": 3.691, "bond_order": 0.07, "charge": -0.28}, {"atoms": "Si2–Si1", "group": "SiH₃", "length_ang": 2.348, "bond_order": 0.97, "charge": 0.37, "angle_from_the_leaving_atom": 83}, {"atoms": "Si2–Si3", "group": "SiH₃", "length_ang": 2.349, "bond_order": 0.97, "charge": 0.37, "angle_from_the_leaving_atom": 77}, {"atoms": "Si2–F5", "group": "F", "length_ang": 1.674, "bond_order": 0.54, "charge": -0.62, "hydrogen_bonds_accepted": 0, "angle_from_the_leaving_atom": 169}, {"atoms": "Si2–H12", "group": "H", "length_ang": 1.481, "bond_order": 0.92, "charge": -0.15, "angle_from_the_leaving_atom": 68}]}, {"point": "saddle 2", "what": "Between the two ends of its descents, H21 moves from O6 to Ge4.", "unstable_mode_per_cm": "354i", "that_mode_mostly_changes": ["Ge4–H21", "O6–H21"], "free_energy_at_25_C_kJ_per_mol": {"ωB97M-V": 99.5, "PBE0-D3(BJ)": 109.1, "r²SCAN-D4": 100.0, "LC-ωPBE-D3(BJ)": 114.3, "ωB97M-V in C-PCM": 104.2}, "energy_without_thermal_terms_by_ωB97M-V_kJ_per_mol": 68.2, "note": "By ωB97M-V, with the thermal terms, it lies under a neighbouring minimum, and so is no barrier from that side.", "centre": "Si2", "centre's_charge": 0.71, "centre's_neighbours": [{"atoms": "Si2–Ge4", "group": "GeH₃, which leaves", "length_ang": 3.766, "bond_order": 0.04, "charge": -0.24}, {"atoms": "Si2–Si1", "group": "SiH₃", "length_ang": 2.357, "bond_order": 0.97, "charge": 0.37, "angle_from_the_leaving_atom": 86}, {"atoms": "Si2–Si3", "group": "SiH₃", "length_ang": 2.357, "bond_order": 0.97, "charge": 0.37, "angle_from_the_leaving_atom": 86}, {"atoms": "Si2–F5", "group": "F", "length_ang": 1.658, "bond_order": 0.58, "charge": -0.6, "hydrogen_bonds_accepted": 0, "angle_from_the_leaving_atom": 160}, {"atoms": "Si2–H12", "group": "H", "length_ang": 1.484, "bond_order": 0.92, "charge": -0.14, "angle_from_the_leaving_atom": 56}], "other_changing_bonds": [{"atoms": "Ge4–H21", "length_ang": 1.985, "bond_order": 0.4}, {"atoms": "O6–H21", "length_ang": 1.134, "bond_order": 0.5}], "other_imaginary_modes_counted_as_real_per_cm": ["64i", "41i"]}, {"point": "the products' complex", "molecules": "Si₃H₇F + GeH₄ + 3 H₂O", "free_energy_at_25_C_kJ_per_mol": {"ωB97M-V": -29.0, "PBE0-D3(BJ)": -0.2, "r²SCAN-D4": -10.6, "LC-ωPBE-D3(BJ)": -18.3, "ωB97M-V in C-PCM": -26.7}, "energy_without_thermal_terms_by_ωB97M-V_kJ_per_mol": -65.8, "centre": "Si2", "centre's_charge": 0.71, "centre's_neighbours": [{"atoms": "Si2–Ge4", "group": "GeH₄, which leaves", "length_ang": 4.202, "bond_order": 0, "charge": 0.39}, {"atoms": "Si2–Si1", "group": "SiH₃", "length_ang": 2.347, "bond_order": 0.97, "charge": 0.37}, {"atoms": "Si2–Si3", "group": "SiH₃", "length_ang": 2.349, "bond_order": 0.97, "charge": 0.36}, {"atoms": "Si2–F5", "group": "F", "length_ang": 1.67, "bond_order": 0.54, "charge": -0.62, "hydrogen_bonds_accepted": 0}, {"atoms": "Si2–H12", "group": "H", "length_ang": 1.483, "bond_order": 0.92, "charge": -0.14}]}], "barrier": {"at_25_C_kJ_per_mol": {"ωB97M-V": 106.1, "PBE0-D3(BJ)": 112.5, "r²SCAN-D4": 105.8, "LC-ωPBE-D3(BJ)": 126.0, "ωB97M-V in C-PCM": 123.6}, "range_over_the_methods_kJ_per_mol": 20.2, "that_range_as_percent_of_ωB97M-V's_barrier": 19, "by_ωB97M-V_it_runs": "from the separate reactants to intermediate 2", "its_parts_by_ωB97M-V_kJ_per_mol": {"energy_in_a_vacuum": 113.9, "the_continuum": -57.8, "zero_point_energy": 1.7, "thermal_enthalpy": 2.0, "minus_T_times_entropy": 46.2}, "the_same_rise_by_the_structures'_B3LYP-D4_kJ_per_mol": 123.4}, "rates": [{"celsius": 25, "barrier_by_ωB97M-V_kJ_per_mol": 106.1, "log10_of_the_rate_per_second_with_1_mol_per_L_of_etchant": {"ωB97M-V": -5.8, "PBE0-D3(BJ)": -6.9, "r²SCAN-D4": -5.7, "LC-ωPBE-D3(BJ)": -9.3, "ωB97M-V in C-PCM": -8.9}, "log10_of_the_dilute_rate_constant_from_the_separate_reactants_by_ωB97M-V_L_per_mol_s": -5.8}, {"celsius": 80, "barrier_by_ωB97M-V_kJ_per_mol": 115.2, "log10_of_the_rate_per_second_with_1_mol_per_L_of_etchant": {"ωB97M-V": -4.2, "PBE0-D3(BJ)": -5.0, "r²SCAN-D4": -4.1, "LC-ωPBE-D3(BJ)": -7.1, "ωB97M-V in C-PCM": -6.8}}], "net_reaction": {"about": "That bond's reaction with the neutral reagent, between separate molecules in the continuum with no explicit water, each at 1 mol/L but for water, which is pure. Against eight measured equilibria, ωB97M-V's net reactions are 28 kJ/mol (109%) too favourable for the four in which HF replaces a borate's OH, and 6 (47%) off on average for the rest. Against the NBS tables (Wagman et al., J. Phys. Chem. Ref. Data 11, Suppl. 2, 1982), ωB97M-V in SMD hydrates a lone HF 14 kJ/mol (43%) too weakly, and a water 4 kJ/mol (16%) too strongly, which by itself makes the side with HF too high.", "smiles": "F + [SiH3][SiH]([SiH3])[GeH3] >> F[SiH]([SiH3])[SiH3] + [GeH4]", "free_energy_at_25_C_kJ_per_mol": {"ωB97M-V": -77.3, "PBE0-D3(BJ)": -57.9, "r²SCAN-D4": -73.2, "LC-ωPBE-D3(BJ)": -66.4, "CCSD(T)": -70.7, "ωB97M-V in C-PCM": -78.8}, "energy_without_thermal_terms_by_ωB97M-V_kJ_per_mol": -67.2}, "other_saddles_or_held_points": {"about": "These are the structures' own B3LYP-D4 energies, with no thermal terms, above the reactants' complex. None is on the paths above.", "list": [{"between": ["the products' complex", "intermediate 1"], "is_a_saddle": true, "energy_kJ_per_mol": 100.1, "changing_bonds_ang": ["Si–Ge 3.55", "Ge–H 1.97", "O–H 1.16", "O–H 1.03", "O–H 1.53"]}, {"between": ["the reactants' complex", "intermediate 2"], "is_a_saddle": true, "energy_kJ_per_mol": 102.1, "changing_bonds_ang": ["Si–Ge 2.94"]}]}, "starts_in_the_search": 8583, "series": ["SiH–GeH₃, with SiH₃ or GeH₃ on the centre, in which what changes is the number of GeH₃ groups on the centre", "SiH(SiH₃)₂–GeH₃ with each etchant"], "structures_ang": {"the separate cluster": ["Si 1.627 1.515 -0.111", "Si -0.474 0.474 -0.096", "Si -0.843 -0.536 1.988", "Ge -0.568 -1.183 -1.822", "H 1.716 2.557 0.947", "H 2.687 0.503 0.139", "H 1.893 2.158 -1.426", "H -1.531 1.496 -0.341", "H -0.797 0.468 3.085", "H -2.167 -1.211 2.024", "H 0.210 -1.555 2.241", "H 0.528 -2.243 -1.591", "H -0.344 -0.548 -3.210", "H -1.937 -1.895 -1.826"], "the reactants' complex": ["Si 1.048 -3.396 -0.007", "Si 0.619 -1.099 -0.198", "Si 1.143 -0.359 -2.360", "Ge 1.954 0.093 1.394", "F -3.322 0.526 1.148", "O -2.492 1.409 -1.374", "O -1.471 1.654 2.213", "O -0.502 2.756 -0.020", "H 2.482 -3.660 -0.302", "H 0.222 -4.182 -0.962", "H 0.757 -3.879 1.370", "H -0.821 -0.842 0.075", "H 0.947 1.111 -2.472", "H 0.293 -1.026 -3.382", "H 2.567 -0.666 -2.661", "H 1.286 0.081 2.786", "H 3.345 -0.563 1.520", "H 2.155 1.562 0.968", "H -2.539 0.973 1.632", "H -2.253 0.669 -1.952", "H -2.869 0.991 -0.573", "H -0.835 1.033 2.605", "H -0.997 2.079 1.440", "H -1.110 2.271 -0.630", "H 0.392 2.466 -0.256"], "saddle 1": ["Si -1.141 -1.106 1.289", "Si -1.165 -0.790 -1.028", "Si 0.754 0.061 -2.059", "Ge -0.244 -3.159 -1.342", "F -1.956 0.935 -0.873", "O 2.439 0.752 1.511", "O -0.815 2.963 0.127", "O 0.476 2.372 2.080", "H -2.070 -2.209 1.667", "H -1.519 0.080 2.111", "H 0.223 -1.522 1.718", "H -2.356 -1.172 -1.833", "H 0.800 1.539 -2.244", "H 0.967 -0.558 -3.398", "H 1.940 -0.308 -1.231", "H 1.201 -3.490 -0.834", "H -0.187 -3.627 -2.836", "H -1.095 -4.293 -0.675", "H 2.310 0.240 0.694", "H 3.267 1.239 1.371", "H 1.225 1.734 1.835", "H -1.498 3.609 0.370", "H -1.292 2.161 -0.264", "H -0.173 2.644 1.125", "H -0.090 1.906 2.719"], "intermediate 1": ["Si -0.070 -1.781 1.146", "Si 0.763 -1.258 -0.977", "Si 1.109 0.984 -1.545", "Ge 3.147 -1.317 0.005", "F -0.928 -1.317 -1.776", "O -0.704 2.058 1.929", "O -2.285 2.183 -0.076", "O -2.986 -0.030 -0.886", "H 0.507 -0.854 2.160", "H 0.346 -3.159 1.534", "H -1.553 -1.722 1.294", "H 1.178 -2.343 -1.907", "H 1.353 1.772 -0.303", "H 2.327 1.133 -2.392", "H -0.010 1.648 -2.272", "H 3.599 -0.207 1.017", "H 3.519 -2.627 0.786", "H 4.287 -1.257 -1.071", "H -3.341 -0.564 -0.157", "H -0.927 1.359 2.565", "H 0.197 1.850 1.631", "H -3.074 2.685 0.195", "H -1.663 2.106 0.742", "H -2.596 1.194 -0.411", "H -2.196 -0.536 -1.231"], "held point 1": ["Si 0.120 -0.561 2.628", "Si -1.705 0.670 1.783", "Si -1.222 2.389 0.243", "Ge -1.488 -1.707 -1.313", "F -2.349 1.438 3.101", "O 1.068 -0.017 -0.584", "O 3.042 -1.651 -0.123", "O 1.658 1.524 -2.599", "H 0.378 -1.782 1.829", "H 1.344 0.278 2.653", "H -0.206 -0.960 4.024", "H -2.792 -0.217 1.296", "H -1.300 1.908 -1.156", "H 0.131 2.946 0.496", "H -2.222 3.475 0.435", "H -1.377 -2.648 -2.588", "H -2.079 -2.790 -0.317", "H -2.861 -1.012 -1.695", "H 1.109 1.316 -3.373", "H 1.297 0.573 -1.379", "H 0.184 -0.603 -0.841", "H 3.093 -1.839 0.829", "H 2.895 -2.517 -0.538", "H 1.835 -0.662 -0.422", "H 1.448 2.450 -2.391"], "intermediate 2": ["Si 1.076 0.338 -2.727", "Si -0.868 -0.221 -1.535", "Si -2.376 1.539 -1.154", "Ge 0.794 1.698 1.145", "F -1.689 -1.291 -2.526", "O 0.169 -2.391 2.219", "O -1.230 -0.388 2.754", "O 2.147 -1.680 0.813", "H 1.183 1.810 -2.895", "H 1.052 -0.276 -4.087", "H 2.292 -0.156 -2.030", "H -0.619 -1.054 -0.336", "H -1.787 2.831 -1.594", "H -3.642 1.328 -1.912", "H -2.719 1.642 0.289", "H 1.250 3.107 0.549", "H 0.196 1.191 -0.285", "H 2.218 1.001 0.861", "H 2.022 -1.936 -0.116", "H -0.432 -1.548 2.448", "H 0.982 -2.093 1.634", "H -0.696 0.389 2.428", "H -2.033 -0.385 2.206", "H 2.196 -0.699 0.799", "H 0.514 -2.758 3.052"], "saddle 2": ["Si 0.103 -0.572 2.607", "Si -1.672 0.713 1.739", "Si -1.151 2.398 0.175", "Ge -1.554 -1.643 -1.197", "F -2.248 1.549 3.050", "O 1.053 -0.046 -0.587", "O 2.977 -1.776 -0.154", "O 1.513 1.395 -2.732", "H 0.337 -1.811 1.829", "H 1.352 0.231 2.640", "H -0.252 -0.945 4.004", "H -2.814 -0.129 1.302", "H -1.220 1.917 -1.225", "H 0.206 2.940 0.441", "H -2.138 3.499 0.352", "H -1.421 -2.582 -2.466", "H -2.140 -2.710 -0.187", "H -2.908 -0.926 -1.590", "H 0.747 1.977 -2.863", "H 1.265 0.501 -1.411", "H 0.097 -0.619 -0.793", "H 2.967 -2.038 0.781", "H 2.839 -2.604 -0.643", "H 1.794 -0.719 -0.447", "H 2.266 1.999 -2.627"], "the products' complex": ["Si -0.722 -1.289 2.193", "Si 0.508 -0.593 0.319", "Si -0.120 1.453 -0.649", "Ge 1.533 2.264 3.225", "F 2.058 -0.341 0.889", "O 1.119 -0.989 -3.717", "O -1.582 -1.409 -3.309", "O -1.869 -1.143 -0.621", "H -1.931 -0.442 2.365", "H 0.094 -1.185 3.432", "H -1.153 -2.704 2.047", "H 0.727 -1.670 -0.676", "H 0.947 2.475 -0.474", "H -1.360 1.967 -0.011", "H -0.372 1.299 -2.105", "H 2.513 2.776 2.157", "H 1.215 3.392 4.222", "H 2.151 1.071 3.972", "H -1.810 -1.246 -1.606", "H -0.617 -1.283 -3.484", "H 0.227 1.815 2.543", "H -1.784 -2.300 -3.631", "H 1.274 -0.031 -3.683", "H -2.622 -0.554 -0.467", "H 1.578 -1.333 -2.933"]}, "run_times": ["search by a learned potential (OrbMol-v2) plus a model of solvation (25 atoms): 539 s on 32 vCPUs (Intel Xeon).", "convergence of saddles, with the descents to their ends, by B3LYP-D4 in C-PCM water, in PySCF, 6 runs (25 atoms): 354 to 2,834 s each on 8 vCPUs (AMD EPYC, Intel Xeon).", "relaxation of the lowest candidates by B3LYP-D4 in C-PCM water, in PySCF, 5 runs (25 atoms): 149 to 650 s each on 8 vCPUs (AMD EPYC).", "vibrations by B3LYP-D4 in C-PCM water, in PySCF, 8 runs (14 to 25 atoms): 124 to 1,561 s each on 16 vCPUs (AMD EPYC, Intel Xeon).", "def2-TZVPD single points in PySCF, in four functionals in SMD water, and in ωB97M-V also in C-PCM and a vacuum, 14 runs (2 to 25 atoms): 11 to 710 s each on 4 vCPUs (AMD EPYC, Intel Xeon).", "search by a learned potential (OrbMol-v2) plus a model of solvation, 3 runs (11 to 14 atoms): 21 to 238 s each on 16 vCPUs (AMD EPYC).", "relaxation of the lowest candidates by B3LYP-D4 in C-PCM water, in PySCF, 5 runs (2 to 14 atoms): 12 to 144 s each on 4 vCPUs (AMD EPYC).", "vibrations by B3LYP-D4 in C-PCM water, in PySCF, 4 runs (2 to 11 atoms): 7 to 182 s each on 4 vCPUs (AMD EPYC).", "search by a learned potential (OrbMol-v2) plus a model of solvation, 2 runs (2 to 5 atoms): 11 to 15 s each on 4 vCPUs (AMD EPYC)."]}